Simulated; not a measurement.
{"formula": "C11H10O2", "space_group": "P2_1", "property": "orbital make-up of the electronic states", "method": {"name": "r²SCAN+rVV10, with Löwdin's projections of the states", "program": "our DFT code", "known_error": "In our tests on 61 crystals, our DFT code and VASP agreed within 0.05 eV on a centre and 1 point on a share nine times in ten, but another choice of orbitals often changes a share by 10 to 60% of itself, and typically moves a centre by 0.1 eV, or by 0.3 for an early metal's d and 0.7 for a metal's p."}, "notes": ["Our DFT code projects the states on free atoms' orbitals, made orthogonal by Löwdin's method, and our own script averages over energy, so counts and shares are approximate.", "A shell's centre is the mean energy of the middle 80% of its filled states, over all its element's atoms, and its marks are the means around their 10% and 90% points. Its count includes its share of the bonds, so a formally empty shell has one too.", "Energies are from the valence-band top, and states are counted down to −12 eV. A shell may have gaps between its marks, so its centre is a mean and needn't be a level. Weight in a distant band can pull a mark far out, and the centre too.", "The shares of the highest filled and the lowest empty state are means over any states that are degenerate with them. Those within 0.3 eV can differ, since a flatter band nearby can outweigh that state.", "The rest of the states lies in shells that aren't named, such as most elements' outer s, or in no orbital, as between the atoms.", "The remaining notes are on the crystal's structure and ground state.", "In a crystal of molecules, the gap in r²SCAN+rVV10 was typically 35 to 45% narrower than by G₀W₀ in our tests."], "caution": "Some of these results are doubtful; see the notes after them.", "structure": {"cell": {"a": 8.434, "b": 4.748, "c": 10.201, "beta": 97}, "sites": [["C", "2a", 0.0499, 0, 0.2301], ["C", "2a", 0.0731, 0.8367, 0.1228], ["C", "2a", 0.1501, 0.3645, 0.3941], ["C", "2a", 0.1689, 0.1953, 0.2833], ["C", "2a", 0.1996, 0.2833, 0.7523], ["C", "2a", 0.2146, 0.8628, 0.0633], ["C", "2a", 0.2668, 0.5532, 0.4417], ["C", "2a", 0.3127, 0.2181, 0.2233], ["C", "2a", 0.3317, 0.0477, 0.1123], ["C", "2a", 0.4088, 0.5745, 0.383], ["C", "2a", 0.432, 0.408, 0.2769], ["H", "2a", 0.0156, 0.1863, 0.9181], ["H", "2a", 0.0421, 0.3455, 0.4412], ["H", "2a", 0.1501, 0.0703, 0.7399], ["H", "2a", 0.2302, 0.7337, 0.978], ["H", "2a", 0.245, 0.3168, 0.8561], ["H", "2a", 0.2498, 0.6855, 0.5256], ["H", "2a", 0.2962, 0.3102, 0.6919], ["H", "2a", 0.4578, 0.9203, 0.7674], ["H", "2a", 0.5003, 0.7212, 0.4236], ["H", "2a", 0.4907, 0.9009, 0.009], ["O", "2a", 0.0832, 0.4888, 0.7068], ["O", "2a", 0.4721, 0.0755, 0.0571]], "relaxed_in": "r²SCAN+rVV10", "starting_structure": "a measured one from the Crystallography Open Database"}, "values": {"filled_shells": {"C 2p": {"electrons_per_atom": 2.8, "centre_eV": -5.51, "lower_mark_eV": -9.9, "upper_mark_eV": -1.6}, "H 1s": {"electrons_per_atom": 0.6, "centre_eV": -6.43, "lower_mark_eV": -10.3, "upper_mark_eV": -3.6}, "O 2p": {"electrons_per_atom": 4.4, "centre_eV": -5.61, "lower_mark_eV": -9.6, "upper_mark_eV": -2.2}}, "shares_within_0.3_eV_of_the_valence_band_top_percent": {"C 2p": 77, "O 2p": 20, "H 1s": 2, "the rest": 1}, "shares_within_0.3_eV_of_the_conduction_band_bottom_percent": {"C 2p": 90, "O 2p": 3, "H 1s": 1, "the rest": 6}, "shares_of_the_highest_filled_state_percent": {"C 2p": 78, "O 2p": 19, "H 1s": 1, "the rest": 1}, "shares_of_the_lowest_empty_state_percent": {"C 2p": 88, "O 2p": 4, "H 1s": 1, "the rest": 7}}, "ground_state": {"method": "r²SCAN+rVV10", "program": "our DFT code", "energy_above_hull_meV_per_atom": 188, "magnetic_order": "none"}, "notes_on_the_results": {"notes": ["What a shell has below the lowest energy that is counted, as in the 2s bands of N, O and F, is left out, so its count can be short. That limit may run through a band here, so the marks and centres of H 1s may depend on it.", "The remaining notes are on the crystal's structure and ground state.", "Its volume ends 7% smaller than in the measured structure from which it began. The calculation leaves out thermal and zero-point expansion."]}, "run_times": {"this_property": ["Our DFT code, r²SCAN+rVV10 single point with density of states (46 atoms, 54 k-points, 504-point k-mesh for the density of states): 1.9 min on 16 vCPUs (AMD EPYC)."]}}